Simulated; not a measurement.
{"formula": "Fe5NiPt2", "space_group": "Pbam", "property": "orbital make-up of the electronic states", "method": {"name": "r²SCAN, with Löwdin's projections of the states", "program": "our DFT code", "known_error": "In our tests on 61 crystals, our DFT code and VASP agreed within 0.05 eV on a centre and 1 point on a share nine times in ten, but another choice of orbitals often changes a share by 10 to 60% of itself, and typically moves a centre by 0.1 eV, or by 0.3 for an early metal's d and 0.7 for a metal's p."}, "notes": ["Our DFT code projects the states on free atoms' orbitals, made orthogonal by Löwdin's method, and our own script averages over energy, so counts and shares are approximate.", "A shell's centre is the mean energy of the middle 80% of its filled states, over all its element's atoms, and its marks are the means around their 10% and 90% points. Its count includes its share of the bonds, so a formally empty shell has one too.", "Energies are from the Fermi level, and states are counted down to −12 eV. A shell may have gaps between its marks, so its centre is a mean and needn't be a level. Weight in a distant band can pull a mark far out, and the centre too.", "Densities of states are of both spins, and are converged to about 5%, except beside narrow peaks and in dips. Those at the Fermi level are averaged over about 0.1 eV, so beside a steep edge they take in its tail.", "The rest of the states lies in shells that aren't named, such as most elements' outer s, or in no orbital, as between the atoms. Most metals' empty p shells aren't projected on, so their neighbours' counts and shares take in part of that weight.", "These states are calculated without spin–orbit coupling, which would split Pt 5d.", "The remaining notes are on the crystal's structure and ground state.", "r²SCAN puts the magnetic metals Cr, Fe and Co too low in energy beside many of their compounds, so one that has been made can seem unstable, most of all where that element is among its competing phases.", "r²SCAN can give a metal moments that are too large, or that the real one lacks, and can choose the wrong order."], "structure": {"cell": {"a": 5.26, "b": 10.616, "c": 3.685}, "sites": [["Fe", "2a", 0, 0, 0], ["Fe", "4g", 0.018, 0.2576, 0], ["Fe", "4h", 0.2449, 0.8812, 0.5], ["Ni", "2c", 0, 0.5, 0], ["Pt", "4h", 0.2432, 0.6267, 0.5]], "relaxed_in": "r²SCAN", "starting_structure": "a calculated one from the Alexandria database"}, "values": {"filled_shells": {"Fe 3d": {"electrons_per_atom": 6.6, "centre_eV": -2.97, "lower_mark_eV": -5.2, "upper_mark_eV": -0.8}, "Ni 3d": {"electrons_per_atom": 8.8, "centre_eV": -2.05, "lower_mark_eV": -4.2, "upper_mark_eV": -0.8}, "Pt 5d": {"electrons_per_atom": 9.1, "centre_eV": -4.0, "lower_mark_eV": -5.8, "upper_mark_eV": -1.5}}, "states_at_the_fermi_level_per_eV_per_atom": 0.76, "mean_states_per_eV_per_atom_in_ranges_from_the_fermi_level": {"−1.5 to 0 eV": 1.14, "−0.3 to 0 eV": 0.78, "0 to 0.3 eV": 0.56, "0 to 1.5 eV": 0.7}, "shares_at_the_fermi_level_percent": {"Fe 3d": 64, "Ni 3d": 11, "Pt 5d": 8, "the rest": 17}, "states_at_the_fermi_level_per_eV_per_atom_of_its_element": {"Fe 3d": 0.78, "Ni 3d": 0.69, "Pt 5d": 0.23}}, "ground_state": {"method": "r²SCAN", "program": "our DFT code", "energy_above_hull_meV_per_atom": 25, "magnetic_order": "ferromagnetic"}, "notes_on_the_results": {"notes": ["Within 1.5 eV of the Fermi level the density of states, per eV and atom and averaged over about 0.1 eV, is highest (1.97) at −1.45 eV. Within 1.5 eV of the Fermi level it is lowest (0.53) at +0.20 eV."]}, "run_times": {"this_property": ["Our DFT code, r²SCAN single point with density of states (16 atoms, 280 k-points, 1,638-point k-mesh for the density of states, spin-polarised): 4.7 min on 16 vCPUs (Intel Xeon)."]}}